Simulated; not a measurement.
{"formula": "La4CTe2S", "space_group": "P2/m", "property": "electric field gradients and quadrupole couplings", "method": {"name": "r²SCAN+rVV10", "program": "dft", "known_error": "In our tests on 74 crystals, 83 quadrupole couplings of various elements lay typically 10% from the measured ones, and within 25% four times in five, though small ones can be far off."}, "notes": ["The gradients are for atoms at rest. Vzz is the tensor's principal value of largest size. A coupling is the size of eQVzz/h, for the isotope's tabulated quadrupole moment Q (Stone, IAEA, INDC(NDS)-0833, 2021). A site's number counts its element's sites in the structure's order.", "Spin–orbit coupling is left out, which can move the gradients at and beside Te. In our tests it moved some heavy elements' by next to nothing, and Bi's in Bi₂Se₃ by over half."], "caution": "Some of these results are doubtful; see the notes after them.", "structure": {"cell": {"a": 7.324, "b": 4.196, "c": 7.715, "beta": 108.15}, "sites": [["La", "2m", 0.2424, 0, 0.7939], ["La", "2n", 0.215, 0.5, 0.2001], ["C", "1a", 0, 0, 0], ["Te", "1f", 0, 0.5, 0.5], ["Te", "1g", 0.5, 0, 0.5], ["S", "1e", 0.5, 0.5, 0]], "relaxed_in": "r²SCAN+rVV10", "starting_structure": "a calculated one from the Alexandria database"}, "values": {"sites": {"La1": {"Vzz_1e21_V_per_m2": -4.87, "asymmetry": 0.37, "Vzz_axis": "towards a neighbouring C", "isotope": "139La", "quadrupole_coupling_size_MHz": 24.3, "highest_NQR_line_MHz": 5.13}, "La2": {"Vzz_1e21_V_per_m2": 4.63, "asymmetry": 0.47, "Vzz_axis": "towards a neighbouring S", "isotope": "139La", "quadrupole_coupling_size_MHz": 23.1, "highest_NQR_line_MHz": 4.83}, "C": {"Vzz_1e21_V_per_m2": 0.19, "asymmetry": 0.4}, "Te1": {"Vzz_1e21_V_per_m2": 4.17, "asymmetry": 0.85}, "Te2": {"Vzz_1e21_V_per_m2": 5.16, "asymmetry": 0.73}, "S": {"Vzz_1e21_V_per_m2": -0.49, "asymmetry": 0.38, "isotope": "33S", "quadrupole_coupling_size_MHz": 0.819, "highest_NQR_line_MHz": 0.42}}}, "ground_state": {"method": "r²SCAN+rVV10", "program": "dft", "energy_above_hull_meV_per_atom": 26, "magnetic_order": "none"}, "notes_on_the_results": {"notes": ["At C, Te1, Te2 and S, a coarser mesh of k-points may change the gradient by up to a quarter, or by 0.04 × 10²¹ V/m² where it is small.", "Where the asymmetry is near 1, Vzz's sign and axis say little."]}, "run_times": {"this_property": ["r²SCAN+rVV10 single point with electric field gradients, 2 runs (8 atoms): 21 s (864 k-points) and 35 s (1,760 k-points) on 16 vCPUs (AMD EPYC)."]}}